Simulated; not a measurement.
{"formula": "Ba2VO3(PO4)", "space_group": "Cm", "property": "effective masses", "method": {"name": "r²SCAN without spin–orbit coupling or phonons, as the bare bands' conductivity masses, averaged over each edge's carriers at 300 K", "program": "The DFT code and BoltzTraP2 26.3.1"}, "notes": ["A carrier's mass is the harmonic mean over directions.", "The distance to the next band is the least at one k-point, among the states within 0.1 eV of the edge.", "A density-of-states mass gives the effective density of states at 300 K, and can lie under the conductivity mass where a band isn't parabolic.", "Values are capped at 50 mₑ. A heavier mass is only rough, and the interpolation's noise can make it far too light.", "Coordinates of k are in the reciprocal axes of the conventional cell.", "The remaining notes are on the crystal's structure and ground state.", "In our tests on thirteen oxides of pentavalent V, the gap in r²SCAN was from 13% narrower than the measured one to 30% wider, and more often wider."], "caution": "Some of these results are doubtful; see the notes after them.", "structure": {"cell": {"a": 7.762, "b": 10.134, "c": 4.956, "beta": 99.31}, "sites": [["Ba", "4b", 0, 0.2009, 0], ["V", "2a", 0.306, 0, 0.5603], ["P", "2a", 0.7226, 0, 0.4216], ["O", "2a", 0.1748, 0, 0.257], ["O", "2a", 0.5332, 0, 0.5114], ["O", "2a", 0.8559, 0, 0.6836], ["O", "4b", 0.2658, 0.1368, 0.7326], ["O", "4b", 0.2342, 0.3746, 0.2533]], "relaxed_in": "r²SCAN", "starting_structure": "a calculated one from the Open Quantum Materials Database"}, "values": {"electron_mass_mₑ": 6.7, "electron_masses_by_direction_mₑ": {"at 2° from the normal to the ab plane": 3.3, "along b": 11, "at 2° from a": 19}, "electron_density_of_states_mass_mₑ": 9.0, "effective_density_of_conduction_states_at_300_K_per_cm3": 6.8e+20, "conduction_bottom_at": "Γ", "distance_to_the_next_conduction_band_eV": 0.01, "hole_mass_mₑ": 15, "hole_masses_by_direction_mₑ": {"at 5° from the normal to the ab plane": 10, "along b": 12, "at 5° from a": "over 50"}, "hole_density_of_states_mass_mₑ": 13, "effective_density_of_valence_states_at_300_K_per_cm3": 1.2e+21, "valence_top_at": "zone-boundary point k = (0, 0, 0.5)", "distance_to_the_next_valence_band_eV": 0.22}, "ground_state": {"method": "r²SCAN", "program": "dft", "energy_above_hull_meV_per_atom": 74, "magnetic_order": "none"}, "notes_on_the_results": {"notes": ["Holes, whose edge lies at the zone-boundary point k = (0, 0, 0.5): 10.1 mₑ at 5° from the normal to the ab plane, 12.3 along b and 61 at 5° from a, with a harmonic mean of 15.2. Their density-of-states mass, with all bands and valleys, is 13.0 mₑ. At the edge's own wavevector, the next band lies 0.41 eV lower. Among the states within 0.1 eV of the edge, that vertical distance falls to about 0.22 eV.", "The remaining notes are on the crystal's structure and ground state.", "The crystal's relaxation moved far from the starting structure."], "on_the_method": {"known_error": "We have no test on bands as narrow as its electrons' and holes', whose masses depend strongly on the functional, and whose real carriers often hop as small polarons."}}, "run_times": {"this_property": ["r²SCAN single point with band energies (11 atoms, 48 k-points, bands at 88 k-points): 20 s on 4 vCPUs (AMD EPYC).", "r²SCAN single point with band energies, 3 runs (11 atoms, 48 k-points): from 14 s (bands at 292 k-points) to 17 s (bands at 320 k-points) on 16 vCPUs (AMD EPYC), summing to 45 s.", "BoltzTraP2, band interpolation and Boltzmann transport (11 atoms, 5 bands, 344 irreducible k-points): 5 s on 4 vCPUs (AMD EPYC).", "Together these used 14 vCPU-minutes."]}}